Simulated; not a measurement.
{"formula": "TlCu7S4", "space_group": "P4/n", "property": "Bader charges", "method": {"name": "r²SCAN, with Bader's analysis of the density", "program": "our DFT code", "known_error": "In our tests on over 100 crystals, our DFT code's and VASP's mean charges of an element differed by 0.01 e in the median, and by about 0.3 e at most, in perchlorates, where our DFT code's match a calculation with all the electrons."}, "notes": ["A Bader charge is not an oxidation state: in a salt it's usually smaller, and in an alloy it also counts how the atoms share the space.", "Our own script averages the atoms' charges, and gives any maximum of the density on a bond between two like atoms of a non-metal or metalloid to those atoms.", "The values leave out spin–orbit coupling.", "The remaining notes are on the crystal's structure and ground state.", "r²SCAN puts Cu's and Ag's filled d levels too high, so such a compound's gap is typically 0.6 to 1.1 eV too narrow, and can close."], "structure": {"origin_choice": 2, "cell": {"a": 10.184, "c": 7.612}, "sites": [["Tl", "2c", 0.25, 0.25, 0.1017], ["Tl", "2c", 0.25, 0.25, 0.6064], ["Cu", "4d", 0, 0, 0], ["Cu", "8g", 0.0165, 0.5603, 0.6573], ["Cu", "8g", 0.1036, 0.7163, 0.3999], ["Cu", "8g", 0.1119, 0.7258, 0.8968], ["S", "8g", 0.0153, 0.8104, 0.6434], ["S", "8g", 0.0125, 0.8142, 0.1436]], "relaxed_in": "r²SCAN", "starting_structure": "a calculated one from the Materials Project"}, "values": {"mean_charges_e": {"Tl": 0.64, "Cu": 0.41, "S": -0.88}, "mean_basin_volumes_Å3": {"Tl": 27.4, "Cu": 12.7, "S": 20.3}}, "ground_state": {"method": "r²SCAN", "program": "our DFT code", "energy_above_hull_meV_per_atom": 26, "magnetic_order": "none"}, "run_times": {"this_property": ["Our DFT code, r²SCAN single point with Bader charges (48 atoms, 54 k-points): 60 s on 16 vCPUs (Intel Xeon)."]}}